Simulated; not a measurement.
{"formula": "NaRhF5", "space_group": "C2/c", "property": "relaxed structure and formation energy", "method": {"name": "r²SCAN", "program": "dft", "known_error": "On oxides and halides in our tests, it missed measured formation enthalpies by 0.07 eV per atom and volumes by 1% on average. Its competing phases and elements may have used any of our builds. Put on one zero, their energies agreed within 0.13 meV per atom in nine of ten, but about one magnetic run in fifty ended in another state."}, "notes": ["The hull is built from a list of measured and predicted phases of these elements, in the same method. Most of those were relaxed by a learned potential and then loosely by DFT, which in a few left the potential's cell as it was.", "In our tests the cohesive energies of 22 transition metals missed by 0.4 eV per atom on average, and a compound carries its elements' errors in proportion.", "A label such as F1 counts that element's sites, in the structure's order.", "The formation energy is relative to bcc Na, fcc Rh and F₂ molecules.", "Our list of phases has no other structure of this formula, so none was compared.", "The calculation leaves out spin–orbit coupling, which is strong on Rh, and can change or remove the moments, and with them the order and any gap.", "r²SCAN can choose the wrong magnetic order, or give one to a crystal that really has none."], "caution": "Some of these results are doubtful; see the notes after them.", "values": {"formation_energy_eV_per_atom": -2.126, "energy_above_hull_meV_per_atom": 1, "cohesive_energy_eV_per_atom": 3.68, "band_gap_eV": 0.74, "gap_is_direct": true, "least_direct_gap_eV": 0.74, "density_g_per_cm3": 3.64, "volume_Å3_per_atom": 14.41, "magnetic_order": "antiferromagnetic", "kind_of_order_is_decided_in_this_method": true, "net_moment_μB_per_formula_unit": 0.0, "dimensions_of_bonding": 3, "is_polar": false, "nearest_neighbours_Å": {"Rh–F": 1.88, "Na–F": 2.23}, "neighbours": {"Na": "7 F at 2.23 to 2.51 Å [distorted NaF₇ pentagonal bipyramid]", "Rh": "6 F (2 at 1.88, 2 at 1.90 and 2 at 1.98 Å) [RhF₆ octahedron, angles 82 to 98°]", "F1": "2 Rh at 1.98 Å (143° apart) and 1 Na at 2.42 Å", "F2": "1 Rh at 1.90 Å and 2 Na at 2.27 and 2.51 Å", "F3": "1 Rh at 1.88 Å and 1 Na at 2.23 Å"}, "shortest_distances_of_other_pairs_Å": {"Na–Rh": 3.58, "Rh–Rh": 3.75, "Na–Na": 3.78}, "lowest_mixture_of_other_formulas": [{"formula": "Na2RhF6", "space_group": "P4_2/mnm", "share_of_atoms": 0.429, "formation_energy_eV_per_atom": -2.378, "structure_is_by_analogy": true}, {"formula": "NaRhF6", "space_group": "R-3", "share_of_atoms": 0.381, "formation_energy_eV_per_atom": -2.001, "structure_is_by_analogy": true}, {"formula": "RhF3", "space_group": "R-3c", "share_of_atoms": 0.191, "formation_energy_eV_per_atom": -1.811, "structure_is_from": "the Materials Project"}], "energy_above_that_mixture_meV_per_atom": 1}, "structure": {"cell": {"a": 9.037, "b": 6.56, "c": 7.502, "beta": 114.86}, "sites": [["Na", "4e", 0, 0.464, 0.25], ["Rh", "4a", 0, 0, 0], ["F", "4e", 0, 0.0956, 0.25], ["F", "8f", 0.0219, 0.2832, 0.9667], ["F", "8f", 0.2279, 0.0297, 0.6234]], "relaxed_in": "r²SCAN", "before_relaxation": {"source": "a calculated one from the Alexandria database", "space_group": "C2/c", "cell": {"a": 9.089, "b": 6.7, "c": 7.62, "beta": 113.13}, "sites": [["Na", "4e", 0, 0.4668, 0.25], ["Rh", "4a", 0, 0, 0], ["F", "4e", 0, 0.0945, 0.25], ["F", "8f", 0.0199, 0.2836, 0.9668], ["F", "8f", 0.2278, 0.0272, 0.6146]]}}, "notes_on_the_results": {"notes": ["DFT reaches this structure both by itself and after a learned potential has taken the relaxation's first steps. No distortion of lower symmetry was looked for, except any that an order of spins or orbitals brings, so the crystal may be unstable against one.", "Through its 7 F, Na shares edges with 2 Na and 2 Rh, and corners with 4 Rh. Through its 6 F, Rh shares edges with 2 Na, and corners with 4 Na and 2 Rh (Rh–F–Rh 143°).", "The relaxed crystal is itself among the listed phases, one from Alexandria.", "The band gap is direct, at the zone-boundary point k = (0.5, 0.5, 0). The valence bands are as high at the zone-boundary point k = (1, 0, 0), to within 0.01 eV. The conduction bands are as low at the zone-boundary point k = (0.5, 0.5, −0.5), to within 0.01 eV. Here k is in the reciprocal axes of the conventional cell.", "Without a U, the gap in r²SCAN of a compound with moments on an open d shell can be several times too narrow."]}, "run_times": {"relaxation_and_ground_state": ["The learned potential PET-MAD, first guess at the structure, which DFT may not use (14 atoms): 14 s on 4 vCPUs (Intel Xeon).", "r²SCAN single point, 3 runs (14 atoms): from 7 s (100 k-points, light settings) to 11 s (48 k-points, spin-polarised) on 4 vCPUs (AMD EPYC), summing to 28 s.", "r²SCAN single point, 15 runs (spin-polarised): from 10 s (14 atoms, 100 k-points, light settings) to 35 s (56 atoms, 32 k-points, light settings) on 16 vCPUs (Intel Xeon), summing to 4.7 min.", "r²SCAN relaxation, 2 runs (14 atoms, spin-polarised): 8 s (48 k-points, 5 steps) and 23 s (128 k-points, 7 steps) on 16 vCPUs (Intel Xeon).", "r²SCAN single point with band energies, 2 runs (14 atoms, 192 k-points, spin-polarised): 41 s (bands at 118 k-points) and 48 s (bands at 332 k-points) on 16 vCPUs (Intel Xeon).", "Together these used 1.8 vCPU-hours."]}}